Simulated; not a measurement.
{"formula": "La4Pd3Si", "space_group": "Pmm2", "property": "surface energy and work function", "of": {"face": "(0 1 0)", "terminations": ["La2Pd2, with La2PdSi at 2.22 Å beneath it as cut", "La2PdSi, with La2Pd2 at 2.22 Å beneath it as cut"]}, "method": {"name": "r²SCAN on a slab", "program": "dft", "known_error": "In our r²SCAN tests, work functions were 0.2 eV too low on average and up to 0.7 (37 faces of 16 crystals), and five elements' mean surface energies within 21% of measurement; compounds' are untested."}, "notes": ["The surface stress is rough: in our test on one face of a metal, it went from 0.8 to 1.9 N/m with the mesh and the thickness.", "The cut breaks 12.8 La–La (3.77 to 4.00 Å), 12.8 La–Pd (3.08 to 3.12 Å), 4.3 La–Si (3.12 Å), 2.1 Pd–Pd (2.95 Å) and 2.1 Pd–Si (2.78 Å) bonds per nm², for the two new faces together.", "The slab's two sides differ, so its energy and stress are their means, and any pair of numbers is in the order of the terminations.", "The slab is bare and stoichiometric. A learned potential (PET-OMat) chose its cut and starting positions, from which r²SCAN relaxed it, with its middle held. A reconstruction may have been missed, and no other thickness was tried."], "values": {"mean_surface_energy_J_per_m2": 1.0, "work_function_eV": [2.93, 2.94], "mean_tensile_surface_stress_averaged_over_directions_N_per_m": 1.1, "outer_atoms_move_out_from_slab_middle_A": [{"La": -0.07, "Pd": -0.27}, {"La": {"least": -0.13, "greatest": 0.04}, "Pd": -0.18, "Si": -0.12}]}, "structure": {"cell": {"a": 4.15, "b": 4.435, "c": 11.3}, "sites": [["La", "1a", 0, 0, 0], ["La", "1b", 0, 0.5, 0.2733], ["La", "1c", 0.5, 0, 0.5038], ["La", "1d", 0.5, 0.5, 0.7733], ["Pd", "1a", 0, 0, 0.7231], ["Pd", "1b", 0, 0.5, 0.5512], ["Pd", "1c", 0.5, 0, 0.2114], ["Si", "1d", 0.5, 0.5, 0.0626]], "relaxed_in": "r²SCAN", "starting_structure": "a calculated one from the Alexandria database", "slab": {"atoms": 24, "thickness_A": 13.3, "surface_cell": {"a": 4.15, "b": 11.3, "gamma": 90.0}}}, "ground_state": {"method": "r²SCAN", "program": "dft", "energy_above_hull_meV_per_atom": 24, "magnetic_order": "none"}, "run_times": {"this_property": ["The learned potential PET-OMat, first guess at the structure, which DFT may not use (8 atoms): 7 s on 4 vCPUs (AMD EPYC).", "The learned potential PET-OMat, screening and relaxations of candidate slabs, 3 runs (at most 112 atoms): from 27 s (1 face) to 2.3 min (13 faces) on 16 vCPUs (Intel Xeon), summing to 3.2 min.", "r²SCAN relaxation in a fixed cell, 5 runs (cell with vacuum): from 11 s (8 atoms, 81 k-points, 4 steps) to 71 s (24 atoms, 36 k-points, 6 steps) on 16 vCPUs (AMD EPYC), summing to 3.5 min.", "r²SCAN single point, 2 runs (8 atoms, 182 k-points, cell with vacuum): 78 to 79 s each on 4 vCPUs (Intel Xeon).", "r²SCAN single point, 6 runs: from 14 s (8 atoms, 1,040 k-points) to 54 s (24 atoms, 65 k-points, cell with vacuum) on 16 vCPUs (AMD EPYC), summing to 3.3 min.", "Together these used 2.9 vCPU-hours.", "These runs were for 5 cuts of its faces together."]}}